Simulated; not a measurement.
{"formula": "PdCrO4", "space_group": "Cmcm", "property": "relaxed structure and formation energy", "method": {"name": "r²SCAN", "program": "dft", "known_error": "On oxides and halides in our tests, it missed measured formation enthalpies by 0.07 eV per atom and volumes by 1% on average. Its competing phases and elements may have used any of our builds. Put on one zero, their energies agreed within 0.13 meV per atom in nine of ten, but about one magnetic run in fifty ended in another state."}, "notes": ["The hull is built from a list of measured and predicted phases of these elements, in the same method. Most of those were relaxed by a learned potential and then loosely by DFT, which in a few left the potential's cell as it was.", "In our tests the cohesive energies of 22 transition metals missed by 0.4 eV per atom on average, and a compound carries its elements' errors in proportion.", "A label such as O1 counts that element's sites, in the structure's order.", "The formation energy is relative to fcc Pd (ferromagnetic in r²SCAN, unlike the real metal; the moments lower that metal by about 10 meV per Pd atom), antiferromagnetic bcc Cr and O₂ molecules.", "Its gap is called direct or indirect in the zone of the magnetic cell, which is twice as large as the crystal's primitive cell and folds its bands.", "r²SCAN can choose the wrong magnetic order, or give one to a crystal that really has none."], "caution": "Some of these results are doubtful; see the notes after them.", "values": {"formation_energy_eV_per_atom": -1.308, "energy_above_hull_meV_per_atom": 22, "cohesive_energy_eV_per_atom": 4.47, "band_gap_eV": 0.72, "gap_is_direct": false, "least_direct_gap_eV": 0.97, "density_g_per_cm3": 4.76, "volume_Å3_per_atom": 12.94, "magnetic_order": "antiferromagnetic", "kind_of_order_is_decided_in_this_method": true, "net_moment_μB_per_formula_unit": 0.0, "dimensions_of_bonding": 3, "is_polar": false, "nearest_neighbours_Å": {"Cr–O": 1.62, "Pd–O": 2.09}, "neighbours": {"Pd": "6 O (2 at 2.09 and 4 at 2.18 Å) [PdO₆ octahedron, angles 80 to 100°]", "Cr": "4 O (2 at 1.62 and 2 at 1.70 Å) [CrO₄ tetrahedron]", "O1": "1 Cr at 1.62 Å and 1 Pd at 2.09 Å (Cr–O–Pd 133°)", "O2": "1 Cr at 1.70 Å and 2 Pd at 2.18 Å"}, "shortest_distances_of_other_pairs_Å": {"Pd–Pd": 3.3, "Pd–Cr": 3.42}, "lowest_mixture_of_other_formulas": [{"formula": "Cr5O12", "space_group": "Pbcn", "share_of_atoms": 0.567, "formation_energy_eV_per_atom": -1.969, "structure_is_from": "the Materials Project"}, {"formula": "Pd2O3", "space_group": "Cmmm", "share_of_atoms": 0.333, "formation_energy_eV_per_atom": -0.51, "structure_is_from": "OQMD"}, {"formula": "PdO2", "space_group": "Pnnm", "share_of_atoms": 0.1, "formation_energy_eV_per_atom": -0.449, "structure_is_by_analogy": true}], "energy_above_that_mixture_meV_per_atom": 22}, "structure": {"cell": {"a": 5.599, "b": 8.401, "c": 6.603}, "sites": [["Pd", "4a", 0, 0, 0], ["Cr", "4c", 0, 0.3565, 0.25], ["O", "8f", 0, 0.2464, 0.0481], ["O", "8g", 0.2502, 0.4703, 0.25]], "relaxed_in": "r²SCAN", "before_relaxation": {"source": "a calculated one from the Open Quantum Materials Database", "space_group": "Cmcm", "cell": {"a": 5.629, "b": 8.328, "c": 6.134}, "sites": [["Pd", "4a", 0, 0, 0], ["Cr", "4c", 0, 0.3611, 0.25], ["O", "8f", 0, 0.2477, 0.0269], ["O", "8g", 0.2483, 0.4842, 0.25]]}}, "notes_on_the_results": {"notes": ["DFT reaches this structure both by itself and after a learned potential has taken the relaxation's first steps. No distortion of lower symmetry was looked for, except any that an order of spins or orbitals brings, so the crystal may be unstable against one.", "Through its 6 O, Pd shares edges with 2 Pd, and corners with 6 Cr. Through its 4 O, Cr shares corners with 6 Pd.", "Another structure of this formula, one from Alexandria in space group I4_1md, lies 11 meV per atom above the crystal.", "The relaxed crystal is itself among the listed phases, one built by analogy with a form of NiCrO₄.", "In its magnetic order, a distortion shifts atoms by up to 0.02 Å, which is averaged out in the structure that is given.", "Without a U, the gap in r²SCAN of a compound with moments on an open d shell can be several times too narrow."]}, "run_times": {"relaxation_and_ground_state": ["The learned potential PET-OMat, first guess at the structure, which DFT may not use (12 atoms): 17 s on 4 vCPUs (AMD EPYC).", "r²SCAN single point, 16 runs (12 atoms): from 9 s (128 k-points, light settings) to 52 s (128 k-points, spin-polarised, light settings) on 4 vCPUs (Intel Xeon), summing to 5.7 min.", "r²SCAN single point, 14 runs (spin-polarised): from 7 s (24 atoms, 64 k-points, light settings) to 22 s (24 atoms, 144 k-points) on 16 vCPUs, summing to 3.1 min.", "r²SCAN relaxation, 8 runs: from 8 s (12 atoms, 100 k-points, spin-polarised, 2 steps) to 28 s (24 atoms, 75 k-points, spin-polarised, 5 steps) on 16 vCPUs (Intel Xeon), summing to 2.4 min.", "r²SCAN single point with band energies, 3 runs (24 atoms, 144 k-points, spin-polarised): from 18 s (bands at 26 k-points) to 80 s (bands at 152 k-points) on 16 vCPUs, summing to 2.3 min.", "Together these used 2.5 vCPU-hours."]}}